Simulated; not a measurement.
{"formula": "CaNiO3", "space_group": "P6_3mc", "property": "Raman spectrum", "method": {"name": "harmonic modes at Γ, from force constants and Born charges by perturbation theory in r²SCAN+U, and Raman tensors by perturbation theory in r²SCAN, with Placzek's formula for a powder's areas at 532 nm and 300 K, off resonance", "program": "The DFT code, with our own scripts for the modes, their symmetries and their areas", "known_error": "In our tests on 40 insulators, half of 110 measured Raman lines were met within 1.4%, and nine in ten within 7%; none of those crystals had an imaginary mode at Γ."}, "notes": ["Strongest means of largest area. Widths aren't calculated, and a narrow line may stand taller.", "Only a few kinds of bond are examined in naming a mode's motion, so it may also stretch others.", "Polar modes are given at their transverse frequencies, with only the Raman area that is scattered within about 15 cm⁻¹ of those. Their longitudinal and oblique waves scatter at other frequencies, and are left out of the lines, the total and the shares.", "The remaining notes are on the crystal's structure and ground state.", "In a compound of low-spin Fe, Co or Ni without moments, the gap in r²SCAN+U can be too wide as well as too narrow."], "caution": "Some of these results are doubtful; see the notes after them.", "values": {"lines_allowed_by_symmetry": 12, "strongest_line_cm-1": null, "strongest_line_percent_of_area": null, "strongest_line_efficiency_1e-9_per_cm_per_sr": null, "total_efficiency_1e-9_per_cm_per_sr": null, "lines": [{"frequency_cm-1": 147, "symmetry": "A1", "area_percent_of_strongest": null, "kinetic_energy_and_motion": "Ca 72%, Ni 17%"}, {"frequency_cm-1": 153, "symmetry": "E1", "area_percent_of_strongest": null, "kinetic_energy_and_motion": "Ca 72%, O 16%"}, {"frequency_cm-1": 168, "symmetry": "E2", "area_percent_of_strongest": null, "kinetic_energy_and_motion": "Ca 96%"}, {"frequency_cm-1": 294, "symmetry": "E2", "area_percent_of_strongest": null, "kinetic_energy_and_motion": "Ni 57%, O 42%"}, {"frequency_cm-1": 328, "symmetry": "E2", "area_percent_of_strongest": null, "kinetic_energy_and_motion": "O 91%"}, {"frequency_cm-1": 427, "symmetry": "E1", "area_percent_of_strongest": null, "kinetic_energy_and_motion": "O 86%"}, {"frequency_cm-1": 468, "symmetry": "E1", "area_percent_of_strongest": null, "kinetic_energy_and_motion": "O 99%; stretches Ni–O"}, {"frequency_cm-1": 489, "symmetry": "E2", "area_percent_of_strongest": null, "kinetic_energy_and_motion": "O 65%, Ni 35%; stretches Ni–O"}, {"frequency_cm-1": 510, "symmetry": "A1", "area_percent_of_strongest": null, "kinetic_energy_and_motion": "O 57%, Ni 43%; stretches Ni–O"}, {"frequency_cm-1": 583, "symmetry": "E2", "area_percent_of_strongest": null, "kinetic_energy_and_motion": "O 99%; stretches Ni–O"}, {"frequency_cm-1": 655, "symmetry": "E1", "area_percent_of_strongest": null, "kinetic_energy_and_motion": "O 65%, Ni 35%; stretches Ni–O"}, {"frequency_cm-1": 699, "symmetry": "A1", "area_percent_of_strongest": null, "kinetic_energy_and_motion": "O 100%; stretches Ni–O"}], "optical_modes_by_where_symmetry_allows_them": {"Raman": "5E2", "Raman and infrared": "3A1 + 4E1", "neither Raman nor infrared": "A2 + 4B1 + B2"}, "mean_electronic_permittivity": 5.83}, "structure": {"cell": {"a": 5.205, "c": 4.783}, "sites": [["Ca", "2b", "1/3", "2/3", 0], ["Ni", "2a", 0, 0, 0.1343], ["O", "6c", 0.1569, 0.8431, 0.3804]], "relaxed_in": "r²SCAN+U (U = 2.4 eV on Ni)", "starting_structure": "a calculated one from the Materials Project"}, "ground_state": {"method": "r²SCAN+U", "program": "dft", "energy_above_hull_meV_per_atom": 66, "magnetic_order": "none"}, "notes_on_the_results": {"notes": ["By the unsettled areas, the line of largest area, at 699 cm⁻¹ and of symmetry A1, has an efficiency of 1853 × 10⁻⁹ per cm and steradian, and 47% of the area of all the transverse lines. Together, they have 3949 × 10⁻⁹ per cm and steradian.", "No strongest line or area counts as a value, since the structure is unstable as calculated.", "In the vibration at 699 cm⁻¹, with the largest move of an atom taken as 0.1 Å, the first-order changes of length include +0.08 Å for Ni–O (1.84 to 1.86 Å long) and −0.07 to 0.00 Å for Ca–O (2.42 to 2.67 Å long, and changing most at 2.42).", "With a least direct gap of only 1.91 eV in r²SCAN, the Raman strengths are rough, and in our test a gap of 1.2 eV gave ZnO the wrong strongest line. They grow fast as a gap narrows, so any error in the gap shows in them, and a laser of 2.33 eV that is near the real gap, or above it, gives other strengths, by resonance.", "An imaginary frequency means that in r²SCAN+U the crystal would distort along that vibration. Moving the atoms along the vibration at 156i cm⁻¹ would lower the space group to P6_3.", "An imaginary mode, A2 at 156i cm⁻¹, isn't Raman-active, and so isn't among the lines.", "Its harmonic spectrum, by frozen waves, has a mode of 156i cm⁻¹ at Γ, so the crystal may distort at 0 K, and all of this is for the undistorted structure.", "The remaining notes are on the crystal's structure and ground state.", "The crystal's relaxation moved far from the starting structure.", "Another structure of this formula, one from our own calculations in space group P6_322, lies 55 meV per atom below the crystal."]}, "run_times": {"this_property": ["r²SCAN+U DFPT Γ-point phonons, permittivity and Born charges with their ground state (10 atoms, 150 k-points, 6×6×6 k-mesh for the field's response in a reduced basis, 800-point k-mesh for the sum of the electric susceptibility): 3.6 min on 16 vCPUs (AMD EPYC).", "r²SCAN DFPT Raman tensors and χ⁽²⁾ with their ground state (10 atoms, 5×5×5 k-mesh, further k-points of its own for the field's response): 38 s on 16 vCPUs (AMD EPYC).", "r²SCAN single point, 2 runs (10 atoms): 6 s (5×5×5 k-mesh) and 10 s (392 k-points) on 4 vCPUs (AMD EPYC).", "r²SCAN single point with band energies, 2 runs (10 atoms, 392 k-points): 12 s (bands at 21 k-points) and 15 s (bands at 69 k-points) on 4 vCPUs (AMD EPYC).", "Together these used 71 vCPU-minutes."]}}